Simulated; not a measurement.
{"material": "amorphous La₀.₇Si₀.₃O₁.₆₅ on monolayer MoSe₂", "family": "amorphous insulators on monolayer channels", "design": {"channel": "MoSe2", "host": "La", "guest": "Si", "share": 0.3, "nitrogen": 0}, "what": "one periodic stack of amorphous La₀.₇Si₀.₃O₁.₆₅ and monolayer MoSe₂, with two interfaces", "formula": "La30Mo12H8O75Se24Si13", "method": "A stack is periodic, with one perfect trigonal prismatic sheet of 12 formula units between the two faces of a film of the insulator. The film was melted and quenched alone by the learned potential PET-MAD, with every mass set to 25 u, and four hydrogens on each face, which extra anions balance (two H₂O in an oxide). Restraints kept it within 21 Å, the anions apart, and each hydrogen on an anion near its face. That potential, with D3's dispersion, laid the sheet on the film and set the stack's height. Then r²SCAN+rVV10 relaxed its atoms for up to about eight steps at Γ, and r²SCAN at one other k-point lined up the sheet and the film's middle by the potentials at their atoms. The insulator's edges are medians over 6 cells of the glass alone, which PET-MAD quenched and r²SCAN relaxed. They are from PBE0 with 1/ε∞ of exact exchange, in one snapshot of PET-MAD's zero-point and 300 K vibrations. The sheet is cut from the 2H crystal, as r²SCAN+rVV10 relaxes that. Its edges are the free sheet's in HSE06, each moved as spin–orbit coupling moves r²SCAN's. The code is our DFT code, but for the crystal, the spin–orbit shifts and the glass's ε∞, which are VASP's.", "check_against_measurements": {"summary": "This method failed its check, against 20 barriers for holes by photoemission on MoS₂ and WS₂ of one or more layers. A change of insulator was 1.31 eV off (root mean square), where 0.5 was allowed and predicting no change gives 1.28. The values were 1.0 eV off, and the worst, one each of TiO₂ and ZnO, 2.5 eV. Three changes of channel on silica were 0.95 eV off, against 0.57. Six conduction edges by internal photoemission were from 0.4 eV too low to 1.4 eV too high. These figures are from before hydrogen was tethered to the anions in the melt. The channel's gap, which the barrier for electrons subtracts, is unchecked, as are the density, the permittivity and the bonds.", "properties": {}}, "caveats": ["The barriers rest on the dipoles of the film's faces, which the potential and the assumed amount of hydrogen set, and the standard errors leave that out. The potential feels no long-range field, and nothing keeps a film unpolarised. So a stack's barriers are for the film's middle, between faces whose own can differ by 2 eV. An insulator that is grown on a sheet may meet it quite differently, and its screening of the sheet's gap isn't included.", "A stack has a gap if r²SCAN gives it over 0.3 eV at its one k-point. The others are averaged in, and the mean is unsound if they are the majority.", "By our own rule, a cell is partly crystallised if its cations' strongest Bragg peak is over half a perfect crystal's. Glassy ones have 0.15 to 0.4 of it, and some lie between.", "The hybrid's gaps of these glasses can miss those of real films by about 2 eV either way. Silica's is 9.9 eV against a measured 8.9 (Afanas'ev and Stesmans, 2000).", "The quick quench leaves defects in some films, such as molecules of water, or silicon with under four anions."], "this_stack": {"electron_barrier_ev": 2.821, "hole_barrier_ev": 1.414, "r2scan_gap_at_one_k_point_ev": 1.795}, "mean_of_all_stacks": {"electron_barrier_ev": 3.182, "hole_barrier_ev": 1.05, "percent_with_a_gap": 100.0}, "partly_crystallised": false, "strongest_bragg_peak_of_the_cations": 0.285, "closest_pair_across_without_hydrogen": {"atoms": "Se–O", "angstrom": 3.04}, "hydrogens_on_no_anion": 0, "oxygens_with_two_or_more_hydrogens": 0, "silicons_with_under_four_anions": 0, "quench_ps": 13.8, "structure_from_learned_potential": {"lattice_angstrom": [[11.46, 0.0, 0.0], [-5.73, 9.924, 0.0], [0.0, 0.0, 25.829]], "sites_fractional": [["Mo", 0.1716, 0.651, 0.0602], ["Se", 0.843, 0.3198, 0.9975], ["Se", 0.8376, 0.3179, 0.124], ["Mo", 0.3384, 0.9842, 0.0598], ["Se", 0.0054, 0.6526, 0.9962], ["Se", 0.0048, 0.6518, 0.1239], ["Mo", 0.1713, 0.1513, 0.0597], ["Se", 0.8402, 0.8185, 0.9945], ["Se", 0.8364, 0.815, 0.1221], ["Mo", 0.3393, 0.4853, 0.0594], ["Se", 0.0054, 0.1517, 0.9954], ["Se", 0.0021, 0.1476, 0.1237], ["Mo", 0.5049, 0.8168, 0.059], ["Se", 0.1712, 0.4834, 0.9963], ["Se", 0.1731, 0.4849, 0.1243], ["Mo", 0.5059, 0.3179, 0.0581], ["Se", 0.1725, 0.9852, 0.9958], ["Se", 0.1721, 0.9848, 0.1239], ["Mo", 0.6714, 0.6497, 0.0578], ["Se", 0.3372, 0.3175, 0.995], ["Se", 0.3412, 0.3194, 0.1224], ["Mo", 0.8378, 0.9835, 0.0589], ["Se", 0.5042, 0.6507, 0.9944], ["Se", 0.5074, 0.6516, 0.1224], ["Mo", 0.6721, 0.1513, 0.0596], ["Se", 0.3369, 0.8172, 0.9956], ["Se", 0.3391, 0.8177, 0.1235], ["Mo", 0.8389, 0.4853, 0.0595], ["Se", 0.5047, 0.1498, 0.9949], ["Se", 0.5056, 0.1525, 0.1233], ["Mo", 0.0057, 0.8184, 0.0596], ["Se", 0.6728, 0.4833, 0.9937], ["Se", 0.6712, 0.4837, 0.1217], ["Mo", 0.0063, 0.3171, 0.0609], ["Se", 0.6716, 0.9844, 0.995], ["Se", 0.6708, 0.9839, 0.1228], ["O", 0.6474, 0.6615, 0.3212], ["O", 0.2582, 0.4682, 0.3583], ["La", 0.6961, 0.0623, 0.5059], ["O", 0.3572, 0.7352, 0.4738], ["O", 0.3129, 0.9092, 0.4219], ["La", 0.9754, 0.1075, 0.4461], ["O", 0.1492, 0.7005, 0.7102], ["La", 0.5241, 0.1417, 0.4109], ["La", 0.4171, 0.6238, 0.5432], ["O", 0.7959, 0.2943, 0.7787], ["O", 0.3727, 0.9567, 0.7051], ["La", 0.6931, 0.8574, 0.3836], ["Si", 0.7603, 0.3975, 0.5111], ["O", 0.113, 0.0273, 0.4657], ["Si", 0.6511, 0.9285, 0.6182], ["O", 0.0362, 0.3075, 0.3061], ["La", 0.8054, 0.2381, 0.3484], ["O", 0.0744, 0.1038, 0.6073], ["O", 0.7365, 0.2412, 0.8869], ["O", 0.6175, 0.3908, 0.534], ["O", 0.4091, 0.1015, 0.7954], ["O", 0.0376, 0.9541, 0.7765], ["O", 0.6114, 0.6505, 0.577], ["Si", 0.011, 0.8623, 0.8295], ["O", 0.5578, 0.8573, 0.5669], ["O", 0.3489, 0.2976, 0.5469], ["Si", 0.1155, 0.3268, 0.3616], ["Si", 0.7208, 0.194, 0.7302], ["La", 0.2015, 0.0415, 0.542], ["O", 0.4811, 0.6617, 0.2479], ["O", 0.782, 0.9203, 0.2349], ["O", 0.9123, 0.8958, 0.6692], ["O", 0.9347, 0.1917, 0.5201], ["O", 0.7649, 0.907, 0.4737], ["O", 0.2705, 0.5294, 0.694], ["La", 0.322, 0.2894, 0.641], ["O", 0.5793, 0.2022, 0.7184], ["O", 0.8756, 0.6736, 0.7361], ["O", 0.3082, 0.1454, 0.7139], ["O", 0.089, 0.7759, 0.8216], ["O", 0.1116, 0.6033, 0.8888], ["O", 0.8066, 0.3362, 0.5598], ["La", 0.2644, 0.6908, 0.3708], ["O", 0.7839, 0.0418, 0.3204], ["O", 0.4949, 0.5089, 0.4851], ["La", 0.7504, 0.7022, 0.5034], ["O", 0.1271, 0.1915, 0.3688], ["O", 0.4623, 0.0039, 0.5031], ["Si", 0.4161, 0.1007, 0.7333], ["O", 0.709, 0.6607, 0.418], ["O", 0.5899, 0.1336, 0.3153], ["O", 0.6877, 0.4982, 0.7993], ["La", 0.6914, 0.6449, 0.6586], ["O", 0.8151, 0.2745, 0.68], ["La", 0.8127, 0.9402, 0.7482], ["O", 0.8474, 0.7587, 0.8293], ["O", 0.8138, 0.9932, 0.6023], ["O", 0.0516, 0.4908, 0.6343], ["La", 0.4202, 0.1654, 0.2741], ["O", 0.1556, 0.8724, 0.6177], ["La", 0.9594, 0.262, 0.5988], ["La", 0.0188, 0.6584, 0.581], ["O", 0.2233, 0.4285, 0.5993], ["La", 0.1146, 0.8783, 0.7054], ["O", 0.4092, 0.142, 0.6073], ["O", 0.5372, 0.4194, 0.657], ["O", 0.6341, 0.0627, 0.6196], ["O", 0.7046, 0.0754, 0.4172], ["Si", 0.7659, 0.6506, 0.7816], ["Si", 0.4725, 0.3644, 0.5063], ["Si", 0.2118, 0.536, 0.6382], ["O", 0.3838, 0.9558, 0.248], ["O", 0.0365, 0.5241, 0.8003], ["O", 0.1787, 0.0079, 0.2861], ["O", 0.6894, 0.0443, 0.7404], ["O", 0.6743, 0.7079, 0.7544], ["O", 0.215, 0.8325, 0.5215], ["O", 0.6819, 0.4217, 0.3611], ["Si", 0.5609, 0.5879, 0.2696], ["O", 0.8361, 0.5568, 0.6358], ["O", 0.0121, 0.3192, 0.406], ["O", 0.0981, 0.7583, 0.3479], ["O", 0.0723, 0.9702, 0.8748], ["La", 0.9839, 0.0597, 0.2846], ["La", 0.3649, 0.7468, 0.7307], ["O", 0.4115, 0.279, 0.8723], ["Si", 0.9368, 0.9564, 0.6109], ["La", 0.9404, 0.5095, 0.7174], ["O", 0.9093, 0.7306, 0.2601], ["O", 0.935, 0.8549, 0.5669], ["O", 0.2957, 0.6849, 0.6117], ["La", 0.6407, 0.3005, 0.6254], ["O", 0.906, 0.0976, 0.8216], ["O", 0.22, 0.6479, 0.2824], ["O", 0.4829, 0.8156, 0.349], ["La", 0.5048, 0.4419, 0.3819], ["La", 0.8484, 0.6572, 0.3523], ["O", 0.9258, 0.9083, 0.364], ["O", 0.7211, 0.2943, 0.4642], ["O", 0.164, 0.3325, 0.848], ["La", 0.3861, 0.9319, 0.6043], ["La", 0.2309, 0.1655, 0.8297], ["O", 0.3846, 0.1759, 0.3576], ["La", 0.5908, 0.2933, 0.838], ["La", 0.9498, 0.3199, 0.8477], ["La", 0.1653, 0.987, 0.3786], ["O", 0.6542, 0.568, 0.2264], ["La", 0.5588, 0.9158, 0.2706], ["La", 0.2558, 0.4748, 0.2592], ["O", 0.4464, 0.2719, 0.456], ["O", 0.8659, 0.559, 0.5065], ["O", 0.6157, 0.8333, 0.6681], ["La", 0.1545, 0.8035, 0.2564], ["Si", 0.1389, 0.6651, 0.829], ["O", 0.4434, 0.4347, 0.287], ["O", 0.2926, 0.7283, 0.8117], ["O", 0.1633, 0.2403, 0.2317], ["Si", 0.3347, 0.8643, 0.4797], ["H", 0.1932, 0.2172, 0.2006], ["H", 0.7727, 0.879, 0.2015], ["H", 0.7505, 0.6118, 0.2341], ["H", 0.8674, 0.7816, 0.2486], ["H", 0.9312, 0.0546, 0.8482], ["H", 0.1659, 0.6601, 0.9168], ["H", 0.714, 0.2074, 0.9217], ["H", 0.2404, 0.4122, 0.8619]]}, "structure_after_r2scan": {"lattice_angstrom": [[11.46, 0.0, 0.0], [-5.73, 9.924, 0.0], [0.0, 0.0, 25.829]], "sites_fractional": [["Mo", 0.1868, 0.6268, 0.061], ["Se", 0.8591, 0.2949, 0.998], ["Se", 0.8529, 0.2917, 0.1258], ["Mo", 0.3535, 0.9593, 0.0609], ["Se", 0.0191, 0.6271, 0.9973], ["Se", 0.0202, 0.6272, 0.1257], ["Mo", 0.1865, 0.1256, 0.061], ["Se", 0.8547, 0.7929, 0.9952], ["Se", 0.8516, 0.792, 0.1242], ["Mo", 0.3548, 0.46, 0.0608], ["Se", 0.021, 0.1268, 0.9962], ["Se", 0.0166, 0.121, 0.125], ["Mo", 0.5193, 0.792, 0.0594], ["Se", 0.1867, 0.4587, 0.9973], ["Se", 0.1887, 0.4611, 0.1256], ["Mo", 0.5206, 0.2927, 0.0598], ["Se", 0.1871, 0.9598, 0.9964], ["Se", 0.1874, 0.9595, 0.1256], ["Mo", 0.6872, 0.6254, 0.0595], ["Se", 0.3525, 0.2925, 0.9962], ["Se", 0.3555, 0.293, 0.1249], ["Mo", 0.8524, 0.9583, 0.0595], ["Se", 0.5197, 0.6247, 0.9953], ["Se", 0.5227, 0.6276, 0.1239], ["Mo", 0.6872, 0.1265, 0.0601], ["Se", 0.3517, 0.7923, 0.996], ["Se", 0.3549, 0.793, 0.1251], ["Mo", 0.8539, 0.4594, 0.0612], ["Se", 0.5193, 0.1255, 0.9958], ["Se", 0.521, 0.1269, 0.1247], ["Mo", 0.0202, 0.7939, 0.0609], ["Se", 0.6881, 0.4582, 0.9954], ["Se", 0.6865, 0.459, 0.1243], ["Mo", 0.0215, 0.2916, 0.0623], ["Se", 0.6865, 0.9598, 0.9951], ["Se", 0.6851, 0.9587, 0.1237], ["O", 0.6409, 0.6662, 0.3194], ["O", 0.2565, 0.481, 0.357], ["La", 0.6874, 0.0608, 0.5069], ["O", 0.3454, 0.7415, 0.4735], ["O", 0.3036, 0.9177, 0.4219], ["La", 0.965, 0.1173, 0.4431], ["O", 0.1415, 0.7057, 0.708], ["La", 0.5162, 0.1429, 0.4119], ["La", 0.4085, 0.6278, 0.5423], ["O", 0.7943, 0.2984, 0.7774], ["O", 0.3662, 0.9624, 0.705], ["La", 0.6888, 0.865, 0.3821], ["Si", 0.7528, 0.4026, 0.5098], ["O", 0.1027, 0.0359, 0.4641], ["Si", 0.6377, 0.9317, 0.62], ["O", 0.0293, 0.3259, 0.306], ["La", 0.8012, 0.2572, 0.3505], ["O", 0.0639, 0.1118, 0.6098], ["O", 0.7441, 0.2551, 0.8891], ["O", 0.6103, 0.3964, 0.5331], ["O", 0.4046, 0.107, 0.7956], ["O", 0.0419, 0.9612, 0.7804], ["O", 0.6022, 0.6532, 0.5767], ["Si", 0.0093, 0.8661, 0.8326], ["O", 0.5495, 0.8621, 0.5672], ["O", 0.3417, 0.3063, 0.5458], ["Si", 0.111, 0.3422, 0.3608], ["Si", 0.7184, 0.1982, 0.7285], ["La", 0.1861, 0.0495, 0.5413], ["O", 0.4793, 0.672, 0.2452], ["O", 0.7795, 0.9191, 0.2344], ["O", 0.9039, 0.9034, 0.672], ["O", 0.9262, 0.191, 0.5192], ["O", 0.7539, 0.9079, 0.4727], ["O", 0.2603, 0.5312, 0.6924], ["La", 0.3165, 0.2969, 0.6409], ["O", 0.576, 0.2067, 0.7191], ["O", 0.877, 0.6843, 0.7375], ["O", 0.3051, 0.1534, 0.7139], ["O", 0.0838, 0.776, 0.8275], ["O", 0.1205, 0.5992, 0.8874], ["O", 0.7953, 0.3353, 0.5577], ["La", 0.2599, 0.7038, 0.371], ["O", 0.7803, 0.0582, 0.319], ["O", 0.4908, 0.5162, 0.4832], ["La", 0.7432, 0.707, 0.5031], ["O", 0.1204, 0.2049, 0.3663], ["O", 0.4556, 0.0095, 0.5025], ["Si", 0.4118, 0.1069, 0.7331], ["O", 0.7075, 0.6656, 0.4159], ["O", 0.5844, 0.1424, 0.3152], ["O", 0.6942, 0.5041, 0.8015], ["La", 0.6843, 0.6507, 0.658], ["O", 0.8108, 0.2792, 0.6783], ["La", 0.8074, 0.941, 0.7526], ["O", 0.8446, 0.7669, 0.8303], ["O", 0.802, 0.9999, 0.6057], ["O", 0.0428, 0.4959, 0.6327], ["La", 0.4218, 0.1815, 0.2744], ["O", 0.1453, 0.8813, 0.6175], ["La", 0.9521, 0.2677, 0.5977], ["La", 0.0125, 0.6662, 0.5816], ["O", 0.2155, 0.435, 0.5973], ["La", 0.11, 0.8868, 0.7055], ["O", 0.4007, 0.1511, 0.607], ["O", 0.5317, 0.4246, 0.6581], ["O", 0.618, 0.0642, 0.6219], ["O", 0.7047, 0.0846, 0.4174], ["Si", 0.7653, 0.656, 0.7826], ["Si", 0.4659, 0.3709, 0.5053], ["Si", 0.203, 0.5413, 0.6366], ["O", 0.3852, 0.9721, 0.2435], ["O", 0.0344, 0.5305, 0.799], ["O", 0.1788, 0.0267, 0.2835], ["O", 0.6905, 0.0497, 0.7394], ["O", 0.6688, 0.7077, 0.7558], ["O", 0.2059, 0.8437, 0.5211], ["O", 0.6909, 0.4337, 0.3559], ["Si", 0.5581, 0.5968, 0.2667], ["O", 0.829, 0.5629, 0.6363], ["O", 0.0113, 0.3372, 0.4063], ["O", 0.0968, 0.7735, 0.3463], ["O", 0.068, 0.9728, 0.8789], ["La", 0.9764, 0.0746, 0.2839], ["La", 0.3603, 0.7516, 0.7271], ["O", 0.4175, 0.2796, 0.8753], ["Si", 0.9262, 0.964, 0.6135], ["La", 0.9336, 0.5157, 0.7161], ["O", 0.9096, 0.7395, 0.2563], ["O", 0.9216, 0.8617, 0.5691], ["O", 0.2874, 0.6918, 0.6114], ["La", 0.6333, 0.3055, 0.6245], ["O", 0.9038, 0.102, 0.8243], ["O", 0.2196, 0.6638, 0.2816], ["O", 0.4787, 0.8305, 0.3491], ["La", 0.5094, 0.4507, 0.3805], ["La", 0.8488, 0.6694, 0.3495], ["O", 0.9215, 0.9214, 0.361], ["O", 0.7146, 0.3054, 0.4607], ["O", 0.1653, 0.3355, 0.8498], ["La", 0.3754, 0.9393, 0.6031], ["La", 0.2325, 0.1666, 0.8336], ["O", 0.3846, 0.1924, 0.3576], ["La", 0.5938, 0.2952, 0.8367], ["La", 0.9524, 0.3276, 0.8452], ["La", 0.1621, 0.0029, 0.3772], ["O", 0.657, 0.5904, 0.2218], ["La", 0.5565, 0.9322, 0.2711], ["La", 0.2528, 0.4889, 0.2597], ["O", 0.4404, 0.2777, 0.4551], ["O", 0.86, 0.5646, 0.5068], ["O", 0.5973, 0.8312, 0.6687], ["La", 0.1557, 0.8198, 0.2556], ["Si", 0.1392, 0.6688, 0.8286], ["O", 0.4427, 0.4411, 0.282], ["O", 0.2918, 0.7363, 0.8098], ["O", 0.1506, 0.2576, 0.2278], ["Si", 0.3248, 0.8715, 0.4797], ["H", 0.2009, 0.2277, 0.2073], ["H", 0.7422, 0.8433, 0.211], ["H", 0.752, 0.6289, 0.2317], ["H", 0.875, 0.7985, 0.2467], ["H", 0.9364, 0.0631, 0.85], ["H", 0.1908, 0.6489, 0.9123], ["H", 0.7072, 0.1891, 0.9164], ["H", 0.2412, 0.4198, 0.8609]]}, "definitions": "The barrier for holes is the channel's valence edge less the insulator's, and that for electrons is the insulator's conduction edge less the channel's. By our own rule, the glass's valence edge passes over one filled level for every 20 anions, which in oxides usually puts it 0.2 to 0.7 eV under the highest, and with nitrogen can put it further. Its conduction edge passes over up to as many empty levels that are spread over fewer than ten atoms.", "run_times": ["r²SCAN and HSE06 on the channel in our DFT code, 2 runs (3 to 12 atoms): 10 to 58 s each on 16 vCPUs (AMD EPYC).", "melt, quench and vibrations of the glass with PET-MAD, 6 runs (98 atoms): 1,743 to 2,119 s each on 4 vCPUs (AMD EPYC).", "r²SCAN relaxation of the glass in our DFT code, 6 runs (98 atoms): 202 to 848 s each on 16 vCPUs (AMD EPYC, Intel Xeon).", "levels of the glass in our DFT code, once with HSE06 and twice with dielectric-dependent PBE0, 6 runs (98 atoms): 207 to 514 s each on 16 vCPUs (AMD EPYC).", "melt and quench of the film with PET-MAD, 16 runs (126 atoms): 1,905 to 2,427 s each on 4 vCPUs (AMD EPYC).", "relaxation of the sheet on the film with PET-MAD and D3, 16 runs (162 atoms): 372 to 684 s each on 4 vCPUs (AMD EPYC).", "r²SCAN+rVV10 relaxation of the stack in our DFT code, 15 runs (162 atoms): 91 to 214 s each on 16 vCPUs (AMD EPYC, Intel Xeon).", "r²SCAN+rVV10 relaxation of the stack in our DFT code, with no result as it stopped with an error, 2 runs: 268 to 333 s each on 16 vCPUs (AMD EPYC)."]}